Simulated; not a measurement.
{"formula": "Rb3CuSi4", "space_group": "Pmmn", "property": "relaxed structure and formation energy", "method": {"name": "r²SCAN", "program": "dft", "known_error": "On alloys and other crystals with few anions or none in our tests, it missed measured formation enthalpies by 0.05 eV per atom and volumes by 1.5% on average. Its competing phases and elements may have used any of our builds. Put on one zero, their energies agreed within 0.13 meV per atom in nine of ten, but about one magnetic run in fifty ended in another state."}, "notes": ["A learned potential took the relaxation's first steps, and DFT finished it. No distortion of lower symmetry was looked for, except any that an order of spins or orbitals brings, so the crystal may be unstable against one.", "The hull is built from a list of measured and predicted phases of these elements, in the same method. Most of those were relaxed by a learned potential and then loosely by DFT, which in a few left the potential's cell as it was.", "In our tests the cohesive energies of 22 transition metals missed by 0.4 eV per atom on average, and a compound carries its elements' errors in proportion.", "A label such as Rb1 counts that element's sites, in the structure's order.", "The formation energy is relative to bcc Rb, fcc Cu and diamond Si.", "Our list of phases has no other structure of this formula, so none was compared.", "In an intermetallic compound, boride, carbide or silicide of a transition metal, the gap in r²SCAN can be too wide as well as too narrow."], "structure": {"origin_choice": 2, "cell": {"a": 6.912, "b": 12.499, "c": 5.711}, "sites": [["Rb", "2a", 0.25, 0.25, 0.0597], ["Rb", "4e", 0.25, 0.0172, 0.6575], ["Cu", "2b", 0.25, 0.75, 0.8062], ["Si", "4e", 0.25, 0.6504, 0.1625], ["Si", "4f", 0.5707, 0.25, 0.5515]], "relaxed_in": "r²SCAN", "before_relaxation": {"source": "a guess, made by putting other elements into another crystal's structure, and relaxing or resizing it with learned potentials", "space_group": "Pmmn", "origin_choice": 2, "cell": {"a": 6.843, "b": 12.518, "c": 5.74}, "sites": [["Rb", "2a", 0.25, 0.25, 0.0544], ["Rb", "4e", 0.25, 0.0152, 0.6564], ["Cu", "2b", 0.25, 0.75, 0.81], ["Si", "4e", 0.25, 0.6504, 0.1655], ["Si", "4f", 0.5691, 0.25, 0.5488]]}}, "values": {"formation_energy_eV_per_atom": -0.128, "energy_above_hull_meV_per_atom": 0, "cohesive_energy_eV_per_atom": 3.23, "band_gap_eV": 1.2, "gap_is_direct": false, "least_direct_gap_eV": 1.35, "density_g_per_cm3": 2.91, "volume_Å3_per_atom": 30.83, "magnetic_order": "none", "dimensions_of_bonding": 3, "is_polar": false, "nearest_neighbours_Å": {"Cu–Si": 2.38, "Rb–Cu": 3.45}, "neighbours": {"Rb1": "2 Cu at 3.54 Å, 8 Si (2 at 3.58, 2 at 3.65 and 4 at 3.89 Å) and 4 Rb (2 at 3.71 and 2 at 4.49 Å)", "Rb2": "1 Cu at 3.45 Å, 8 Si at 3.52 to 3.97 Å and 4 Rb (1 at 3.71, 2 at 3.92 and 1 at 4.49 Å)", "Cu": "4 Si (2 at 2.38 and 2 at 2.39 Å) and 4 Rb (2 at 3.45 and 2 at 3.54 Å)", "Si1": "1 Cu at 2.38 Å, 3 Si (2 at 2.40 and 1 at 2.49 Å) and 6 Rb at 3.52 to 3.97 Å [1 more Cu at 3.88 Å]", "Si2": "1 Cu at 2.39 Å, 3 Si (2 at 2.40 and 1 at 2.48 Å) and 6 Rb at 3.58 to 3.76 Å"}, "lowest_mixture_of_other_formulas": [{"formula": "RbSi", "space_group": "P-43n", "share_of_atoms": 0.75, "formation_energy_eV_per_atom": -0.127, "structure_is_from": "the Materials Project"}, {"formula": "Cu4Si", "space_group": "P2_13", "share_of_atoms": 0.156, "formation_energy_eV_per_atom": -0.081, "structure_is_from": "our own calculations"}, {"formula": "Si", "share_of_atoms": 0.094}], "energy_above_that_mixture_meV_per_atom": -20}, "notes_on_the_results": {"notes": ["The relaxed crystal is itself among the listed phases, one built by analogy with a form of Rb₃AuGe₄.", "No moments survive from a start with parallel spins.", "The band gap is indirect, from a point near k = (0.23, 0, 0) to the zone-boundary point k = (0.5, 0.5, 0). The least direct gap lies at a point near k = (0.38, 0.48, 0). Here k is in the reciprocal axes of the conventional cell."]}, "run_times": {"relaxation_and_ground_state": ["The learned potential PET-MAD, first guess at the structure, which DFT may not use (16 atoms): 12 s on 4 vCPUs (AMD EPYC).", "r²SCAN single point, 2 runs (16 atoms): 11 s (24 k-points, spin-polarised) and 11 s (80 k-points) on 4 vCPUs (AMD EPYC).", "r²SCAN relaxation (16 atoms, 24 k-points, 6 steps): 13 s on 4 vCPUs (AMD EPYC).", "r²SCAN single point with band energies, 2 runs (16 atoms, 24 k-points): 8 s (bands at 59 k-points) and 10 s (bands at 48 k-points) on 16 vCPUs (AMD EPYC).", "r²SCAN single point with band energies (16 atoms, 24 k-points, bands at 16 k-points): 19 s on 4 vCPUs (AMD EPYC).", "Together these used 9.2 vCPU-minutes."]}}